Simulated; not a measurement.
{"material": "amorphous Zr₂Al₂O₇", "defect": "Ta in place of Zr", "method": "These results are calculated by density functional theory, in the hybrid HSE06 unless a key names another functional. The film is modelled by 6 periodic cells, with no surface, which were chosen from 8 for a low energy and a wide gap. First the learned potential PET-MAD-S 1.6 quenched them from the melt at about 60 K/ps, with springs to keep hot anions from pairing. r²SCAN then aged each by keeping whichever of over 100 local disturbances lowered it, and r²SCAN+rVV10 relaxed it to zero stress. Plain r²SCAN then relaxed its atoms once more. Each site is a random Zr atom of a cell. The film only relaxes about the defect, and isn't melted or annealed with it, so an impurity that was there during growth may be bonded otherwise. Our plane-wave PAW DFT code relaxed each charge at fixed volume and spin, first in r²SCAN (500 eV) from distorted starts and from the neighbouring charges' structures, and then in HSE06 (450 eV) from the best of those, at Γ. Spin–orbit coupling and zero-point motion are left out. Charged cells have Kumagai and Oba's correction, and vertical levels that of Gake et al., both in our own code, with the film's dielectric constants from perturbation theory in r²SCAN, at Γ in one to three of its cells.", "known_error": "In our tests, mostly on vacancies, H and main-group guests in oxides and nitrides, a site's thermodynamic level in HSE06 moved by 0.05 eV in VASP at the same structures (root mean square), by 0.2 in a cell four times as large, and by 0.2 with 60% more starts, which moved a mean of six sites by 0.1. Most hardly moved, and a few by 1 eV or more. Those starts moved HSE06's vertical levels by 0.4 eV, and formation energies in both HSE06 and r²SCAN by 0.2, apart from two sites in Si₃N₄. Where we compared them, HSE06's gaps of such cells lay from about 1.5 eV under measured ones (SiO₂ and AlN) to about 1 over (Nb₂O₅), so whether a level near an edge is in a real film's gap isn't settled.", "check_against_measurements": "In HSE06, eleven vertical levels in amorphous oxides were 0.9 eV from measured absorption, photoemission and detrapping energies (root mean square), which misses our bar of 0.6, though an absorption also has the attraction that these leave out. The error in a change was 1.2 eV, against 2.1 for predicting none. HSE06's thermodynamic levels in two silicate glasses failed against redox potentials in melts: under 80% of pairs were in order, and changes were worse than predicting none. A melt compensates each charge and these cells don't, and the errors follow the defect's charge, by about 1 eV for each unit.", "definitions": "A level is the Fermi level at which two relaxed charges are equal in energy, whatever barrier lies between them. A vertical level keeps the atoms of its first charge, and has no attraction between electron and hole. Each method's edges are its own highest filled and lowest empty levels of the same cell with nothing added. They can be tail states, and they and the film's own traps can lie on the miscoordinated atoms that a fast quench leaves. U is the level at which a charge gains an electron less that at which it loses one. It is given only at sites where every carrier is on or beside the defect, and the spin on the Ta changes in both steps with no bond between anions made or broken, so its mean needn't be the difference of the mean levels. A carrier counts as spread if under about half of it lies in a sphere of 15 atoms' volume. So small a cell can't hold a shallow, hydrogen-like state. A state with no unpaired electron is spin-restricted. Each method has its own state of each charge, which is the lowest that it found, except that one with a spread carrier has to be 0.7 eV lower to count, and one with a carrier trapped elsewhere 0.5 eV. Charges that weren't tried can be lower, as the film itself can trap further carriers. A bond is any contact within 0.45 Å of the covalent radii's sum that no third atom bridges at over 80°. Formation energies have the Fermi level at the method's own valence edge, and exchange atoms with bcc Ta and ω-Zr. They leave out what the glass itself gained, where undoing the defect shows a gain. If the Ta held all the change, its formal valence would be the charge plus 4. An atom's spin or share is that in its Voronoi cell.", "charges_tried": ["+1", "0", "−1"], "site": "6 of 6", "place_angstrom": [0.82, 5.32, 5.46], "bonds_of_the_Zr_that_was_there_in_r2scan": "O at 2.00, O at 2.06, O at 2.11, O at 2.12, O at 2.14, O at 2.23 Å", "the_host_cells_atoms_by_number_of_bonds_in_r2scan": {"Al": {"4": 12, "5": 7, "6": 1}, "O": {"2": 2, "3": 62, "4": 5, "5": 1}, "Zr": {"5": 2, "6": 11, "7": 6, "8": 1}}, "structure_before_relaxing_made_from_the_r2scan_host": {"lattice_angstrom": [[11.048, -0.117, -0.36], [-0.117, 11.041, 0.111], [-0.36, 0.111, 11.042]], "positions_angstrom": {"Al1": [9.02, 8.22, 4.74], "Al2": [2.65, 10.62, 2.35], "Al3": [5.67, 11.03, 6.75], "Al4": [3.94, 6.44, 6.28], "Al5": [9.62, 8.71, 8.34], "Al6": [8.91, 4.61, 0.63], "Al7": [7.13, 10.67, 3.68], "Al8": [0.46, 10.47, 6.82], "Al9": [2.37, 8.99, 0.42], "Al10": [9.7, 0.18, 9.19], "Al11": [9.42, 9.19, 0.56], "Al12": [5.94, 4.72, 7.82], "Al13": [8.61, 5.56, 3.72], "Al14": [2.95, 0.6, 6.79], "Al15": [5.96, 3.73, -0.02], "Al16": [3.17, 3.67, 6.39], "Al17": [4.29, 1.49, 4.34], "Al18": [1.43, 1.29, 10.84], "Al19": [8.94, 4.15, 6.28], "Al20": [6.25, 3.6, 3.49], "O21": [9.26, 1.82, 7.86], "O22": [4.35, 4.64, -0.03], "O23": [7.74, 8.59, 0.64], "O24": [0.22, 1.42, 3.34], "O25": [2.82, 5.28, 5.41], "O26": [0.23, 1.05, 9.61], "O27": [1.49, 5.88, 9.6], "O28": [1.78, 10.68, 0.77], "O29": [10.72, 8.59, 4.51], "O30": [8.55, 9.6, 3.78], "O31": [1.68, 7.55, 1.0], "O32": [3.62, 2.22, 7.44], "O33": [5.72, 3.59, 1.79], "O34": [7.41, 3.96, 7.15], "O35": [0.45, 3.9, 3.93], "O36": [10.13, 4.37, 7.55], "O37": [9.65, 5.37, 5.15], "O38": [1.59, 2.4, 1.07], "O39": [5.91, 9.32, 3.54], "O40": [2.02, 10.0, 6.14], "O41": [4.87, 10.57, 10.47], "O42": [3.09, 2.7, 4.82], "O43": [5.23, 8.0, 10.44], "O44": [5.68, 3.58, 9.15], "O45": [5.26, 7.21, 1.98], "O46": [4.41, 4.82, 7.06], "O47": [6.75, -0.06, 1.81], "O48": [1.39, 3.78, 6.79], "O49": [5.86, 2.08, 4.12], "O50": [8.96, 2.95, 1.48], "O51": [6.36, 1.15, 7.88], "O52": [6.65, 2.02, -0.24], "O53": [7.15, 5.06, 0.29], "O54": [8.7, 8.13, 6.46], "O55": [7.9, 3.97, 3.88], "O56": [1.0, 6.65, 3.8], "O57": [8.74, 3.92, 9.99], "O58": [5.43, 5.19, 3.74], "O59": [5.74, 6.82, 6.0], "O60": [4.36, 0.34, 5.65], "O61": [9.51, 10.76, 1.37], "O62": [3.49, 7.51, 7.73], "O63": [1.48, 9.86, 3.4], "O64": [1.16, 7.09, 6.46], "O65": [2.97, 2.02, 10.27], "O66": [9.52, 2.61, 5.52], "O67": [2.39, 8.85, 9.79], "O68": [6.97, 10.97, 5.52], "O69": [7.81, 7.06, 4.05], "O70": [10.34, 8.38, 1.8], "O71": [2.74, 4.47, 2.14], "O72": [0.64, 3.54, 9.71], "O73": [1.23, 1.02, 7.15], "O74": [7.97, 8.18, 8.98], "O75": [3.69, 7.66, 4.8], "O76": [0.21, 9.27, 8.04], "O77": [6.46, 6.23, 8.55], "O78": [0.48, 5.0, 0.7], "O79": [8.52, 1.05, 3.35], "O80": [5.72, 9.39, 7.47], "O81": [10.39, -0.08, 5.23], "O82": [10.4, 7.07, 8.55], "O83": [3.71, 9.41, 1.6], "O84": [3.69, 10.89, 8.27], "O85": [8.41, 0.96, 10.11], "O86": [9.07, 6.34, 10.84], "O87": [3.33, 1.05, 2.92], "O88": [9.8, 9.58, 10.03], "O89": [9.45, 5.4, 2.22], "O90": [9.04, 10.43, 7.76], "Zr91": [1.86, 2.72, 3.06], "Zr92": [5.63, 7.43, 3.99], "Zr93": [5.73, 9.27, 1.1], "Zr94": [1.75, 8.39, 4.85], "Zr95": [8.14, 1.14, 1.0], "Zr96": [4.26, 9.05, 9.01], "Zr97": [6.95, 7.81, 7.28], "Zr98": [9.71, 2.69, 3.41], "Zr99": [2.29, 4.18, 0.01], "Zr100": [0.23, 2.64, 8.04], "Zr101": [0.19, 6.7, 1.95], "Zr102": [4.57, 1.44, 9.24], "Zr103": [10.38, 5.26, 9.42], "Zr104": [4.54, 5.3, 1.92], "Zr105": [7.62, 2.53, 8.98], "Zr106": [10.43, 10.3, 3.2], "Zr107": [8.82, 0.69, 6.12], "Zr108": [1.4, 7.54, 8.45], "Zr109": [7.1, 7.05, 10.41], "Ta110": [0.82, 5.32, 5.46]}}, "gap_in_hse06_ev": 5.43, "gap_in_r2scan_ev": 4.22, "levels": [{"charges": "+1/0", "above_valence_edge_in_hse06_ev": 4.58, "below_conduction_edge_in_hse06_ev": 0.85, "above_valence_edge_in_r2scan_ev": 3.79}, {"charges": "0/−1", "above_valence_edge_in_hse06_ev": 5.07, "below_conduction_edge_in_hse06_ev": 0.37, "above_valence_edge_in_r2scan_ev": 4.22}], "vertical_levels": [{"from_charge": "+1", "to_charge": "0", "above_valence_edge_in_hse06_ev": 5.5, "below_conduction_edge_in_hse06_ev": -0.06, "notes_on_hse06": ["Here it lies within the conduction band."]}, {"from_charge": "0", "to_charge": "+1", "above_valence_edge_in_hse06_ev": 3.5, "below_conduction_edge_in_hse06_ev": 1.93}, {"from_charge": "−1", "to_charge": "0", "above_valence_edge_in_hse06_ev": 3.99, "below_conduction_edge_in_hse06_ev": 1.44}], "u_by_charge_in_hse06_ev": {"0": 0.49}, "states_in_hse06": [{"charge": "+1", "unpaired_electrons": 0, "lowest_of_the_charges_tried_at_fermi_levels": "below 4.58 eV", "formation_energy_in_r2scan_ev": -0.78, "correction_included_in_hse06_ev": 0.11, "bonds_of_the_added_Ta": "O at 1.89, O at 1.95, O at 1.97, O at 2.02, O at 2.04, O at 2.14 Å", "unpaired_electrons_tried_in_either_method": [0], "starts": {"HSE06": 1, "r²SCAN": 6}, "largest_force_ev_per_angstrom": 0.033, "relaxed_positions_of_atoms_that_moved_over_0.15_angstrom": {"O37": [9.8, 5.3, 5.15]}}, {"charge": "0", "unpaired_electrons": 1, "carriers": "on or beside the defect", "lowest_of_the_charges_tried_at_fermi_levels": "above 4.58 eV and below 5.07 eV", "formation_energy_in_r2scan_ev": 3.01, "bonds_of_the_added_Ta": "O at 1.90, O at 2.02, O at 2.03, O at 2.09, O at 2.14, O at 2.17 Å", "atoms_with_most_spin": [{"atom": "Ta110", "spin": 0.58}], "unpaired_electrons_tried_in_either_method": [1], "starts": {"HSE06": 1, "r²SCAN": 6}, "largest_force_ev_per_angstrom": 0.023}, {"charge": "−1", "unpaired_electrons": 0, "carriers": "on or beside the defect", "lowest_of_the_charges_tried_at_fermi_levels": "above 5.07 eV", "formation_energy_in_r2scan_ev": 7.23, "correction_included_in_hse06_ev": 0.11, "bonds_of_the_added_Ta": "O at 1.91, O at 1.99, O at 1.99, O at 2.15, O at 2.19, O at 2.28 Å", "other_minima": [{"uncorrected_energy_over_this_in_hse06_ev": -0.34, "unpaired_electrons": 2, "carriers": "some trapped elsewhere in the film"}], "unpaired_electrons_tried_in_either_method": [0, 2], "starts": {"HSE06": 2, "r²SCAN": 10}, "largest_force_ev_per_angstrom": 0.038, "relaxed_positions_of_atoms_that_moved_over_0.15_angstrom": {"O31": [1.59, 7.62, 0.89], "O56": [0.94, 6.52, 3.58], "O64": [1.08, 6.98, 6.62], "Zr94": [1.68, 8.17, 4.89], "Zr101": [0.1, 6.76, 1.81], "Ta110": [0.92, 5.5, 5.28]}}]}